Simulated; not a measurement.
{"material": "amorphous Si₃N₄ on InGaAs₂", "family": "amorphous insulators on silicon, germanium and other cubic channels", "design": {"channel": "InGaAs2", "host": "Si", "guest": "Si", "share": 0.4, "nitrogen": 1}, "what": "one periodic stack of amorphous Si₃N₄ and InGaAs₂(001), with two interfaces", "formula": "Ga24In24As40N116Si81", "method": "A stack is periodic, with two abrupt interfaces on InGaAs₂(001), and has no native oxide, interlayer, hydrogen or fixed charge. Both of the channel's faces end in Ga and In. The insulator has just enough extra anions to take the electrons of the faces' cut bonds. The channel is an unstrained, ordered cell of eight atoms, and not a random alloy. The insulator was melted and quenched between the faces by the learned potential PET-MAD, with every mass set to 25 u, under restraints that keep the channel whole, its back bonds free of anions, the anions apart and the film unpolarised. Then r²SCAN relaxed it for up to about eight steps at one k-point, with the channel's inner planes held, and lined up the two sides by the potentials at their atoms. The insulator's edges are medians over 4 cells of the glass alone, which PET-MAD quenched and r²SCAN relaxed. They are from PBE0 with 1/ε∞ of exact exchange, in one snapshot of PET-MAD's zero-point and 300 K vibrations. The channel's edges are HSE06's at r²SCAN's lattice, with the valence edge raised as spin–orbit coupling raises r²SCAN's. The code is our DFT code, but for the channel's lattice and spin–orbit shift and the glass's ε∞, which are VASP's.", "check_against_measurements": {"summary": "This method failed its check, against internal photoemission from one group on 12 channels and photoemission from seven groups on silicon. Between channels, a change in the insulator's conduction edge over the channel's valence edge was 0.68 eV off (root mean square), where 0.5 was allowed and predicting no change gives 0.70. A change of insulator was 0.69 eV off for electrons, against 0.64, and 0.87 for holes, against 0.92. Without silica, both were about twice as far off as predicting no change. Against internal photoemission, the conduction edges of insulators other than silica lay 0.5 eV too low on silicon, on average, and 0.5 eV too high on germanium. Barriers for holes were 0.7 eV too high on average, and Al₂O₃'s and HfO₂'s on silicon 0.9 to 2.3 eV too high. Nine of the alloy channels weren't compared, SiGe among them. The channel's gap, which the barrier for electrons subtracts, is unchecked, as are the density, the permittivity and the bonds.", "properties": {}}, "caveats": ["The potential feels no long-range field, and it sets where the ions near the interface end up, and so the interface's dipole. Melting eight pairs again in r²SCAN moved their mean barriers by up to 0.7 eV, and the standard errors leave that out.", "A stack has a gap if r²SCAN gives it over 0.3 eV at its one k-point. The others are averaged in, and the mean is unsound if they are the majority.", "By our own rule, a cell is partly crystallised if its cations' strongest Bragg peak is over half a perfect crystal's. Glassy ones have 0.15 to 0.4 of it, and some lie between.", "The hybrid's gaps of these glasses can miss those of real films by about 2 eV either way. Silica's is 9.9 eV against a measured 8.9 (Afanas'ev and Stesmans, 2000)."], "this_stack": {"electron_barrier_ev": null, "hole_barrier_ev": null, "r2scan_gap_at_one_k_point_ev": 0.157}, "mean_of_all_stacks": {"electron_barrier_ev": null, "hole_barrier_ev": null, "percent_with_a_gap": 40.0}, "partly_crystallised": false, "strongest_bragg_peak_of_the_cations": 0.142, "mean_atom_of_the_channel_faces": {"bonds_to_insulator_anions": 1.875, "bonds_to_insulator_cations": 0.5, "bonds_along_the_face": 0.0, "share_with_under_four_bonds": 0.312}, "largest_force_left_ev_angstrom": 0.122, "quench_ps": 13.8, "structure_from_learned_potential": {"lattice_angstrom": [[11.782, 0.0, 0.0], [0.0, 11.782, 0.0], [0.0, 0.0, 33.814]], "sites_fractional": [["Ga", 0.0041, 0.0132, 0.4316], ["In", 0.2601, 0.2618, 0.4334], ["Ga", 0.0464, 0.5237, 0.4287], ["In", 0.2908, 0.7701, 0.4171], ["Ga", 0.5104, 0.0179, 0.4421], ["In", 0.723, 0.2284, 0.4537], ["Ga", 0.4918, 0.4552, 0.4538], ["In", 0.7864, 0.7807, 0.4295], ["As", 0.1319, 0.3793, 0.3853], ["As", 0.3836, 0.118, 0.3935], ["As", 0.1186, 0.8794, 0.3889], ["As", 0.4208, 0.617, 0.392], ["As", 0.6147, 0.3648, 0.3991], ["As", 0.888, 0.1483, 0.3949], ["As", 0.6297, 0.8992, 0.391], ["As", 0.9014, 0.6304, 0.3907], ["Ga", 0.0034, 0.2558, 0.3475], ["In", 0.2531, 0.0052, 0.3465], ["Ga", 0.0045, 0.7534, 0.3458], ["In", 0.2684, 0.5149, 0.3473], ["Ga", 0.5015, 0.2508, 0.3513], ["In", 0.765, 0.0165, 0.3479], ["Ga", 0.516, 0.76, 0.3493], ["In", 0.7471, 0.497, 0.3532], ["As", 0.1151, 0.125, 0.3049], ["As", 0.385, 0.375, 0.3049], ["As", 0.1151, 0.625, 0.3049], ["As", 0.385, 0.875, 0.3049], ["As", 0.6151, 0.125, 0.3049], ["As", 0.885, 0.375, 0.3049], ["As", 0.6151, 0.625, 0.3049], ["As", 0.885, 0.875, 0.3049], ["Ga", 0.0, 0.0, 0.2613], ["In", 0.25, 0.25, 0.2613], ["Ga", 0.0, 0.5, 0.2613], ["In", 0.25, 0.75, 0.2613], ["Ga", 0.5, 0.0, 0.2613], ["In", 0.75, 0.25, 0.2613], ["Ga", 0.5, 0.5, 0.2613], ["In", 0.75, 0.75, 0.2613], ["As", 0.1151, 0.375, 0.2178], ["As", 0.385, 0.125, 0.2178], ["As", 0.1151, 0.875, 0.2178], ["As", 0.385, 0.625, 0.2178], ["As", 0.6151, 0.375, 0.2178], ["As", 0.885, 0.125, 0.2178], ["As", 0.6151, 0.875, 0.2178], ["As", 0.885, 0.625, 0.2178], ["Ga", 0.0, 0.25, 0.1742], ["In", 0.25, 0.0, 0.1742], ["Ga", 0.0, 0.75, 0.1742], ["In", 0.25, 0.5, 0.1742], ["Ga", 0.5, 0.25, 0.1742], ["In", 0.75, 0.0, 0.1742], ["Ga", 0.5, 0.75, 0.1742], ["In", 0.75, 0.5, 0.1742], ["As", 0.1151, 0.125, 0.1307], ["As", 0.385, 0.375, 0.1307], ["As", 0.1151, 0.625, 0.1307], ["As", 0.385, 0.875, 0.1307], ["As", 0.6151, 0.125, 0.1307], ["As", 0.885, 0.375, 0.1307], ["As", 0.6151, 0.625, 0.1307], ["As", 0.885, 0.875, 0.1307], ["Ga", 0.9972, 0.9984, 0.087], ["In", 0.2473, 0.2533, 0.0886], ["Ga", 0.9933, 0.5024, 0.089], ["In", 0.251, 0.7471, 0.0872], ["Ga", 0.5061, 0.9991, 0.0887], ["In", 0.7476, 0.2593, 0.0835], ["Ga", 0.5049, 0.4992, 0.0866], ["In", 0.733, 0.7685, 0.0858], ["As", 0.1134, 0.3847, 0.0455], ["As", 0.3868, 0.1241, 0.0485], ["As", 0.1074, 0.8628, 0.0406], ["As", 0.3886, 0.6277, 0.0433], ["As", 0.622, 0.3985, 0.0384], ["As", 0.8866, 0.1193, 0.0403], ["As", 0.6013, 0.8874, 0.0395], ["As", 0.8577, 0.6192, 0.047], ["Ga", 0.0362, 0.226, 0.0089], ["In", 0.2716, 0.9747, 0.0077], ["Ga", 0.9934, 0.7089, 0.0063], ["In", 0.2786, 0.4772, 0.0026], ["Ga", 0.517, 0.2407, 0.0065], ["In", 0.7271, 0.0264, 0.9951], ["Ga", 0.4437, 0.683, 0.9729], ["In", 0.7241, 0.5718, 0.9826], ["N", 0.9687, 0.1777, 0.6395], ["N", 0.4899, 0.8975, 0.4769], ["N", 0.3725, 0.088, 0.6092], ["N", 0.8262, 0.5313, 0.5874], ["Si", 0.003, 0.2495, 0.684], ["N", 0.7737, 0.3867, 0.647], ["Si", 0.4835, 0.6067, 0.7955], ["Si", 0.4791, 0.9827, 0.7899], ["Si", 0.118, 0.8147, 0.8128], ["Si", 0.12, 0.4515, 0.5765], ["N", 0.4038, 0.432, 0.8909], ["N", 0.8227, 0.4909, 0.9379], ["N", 0.0124, 0.8697, 0.8386], ["Si", 0.5412, 0.197, 0.5156], ["N", 0.3214, 0.8911, 0.5529], ["Si", 0.1635, 0.1645, 0.8655], ["Si", 0.6287, 0.4408, 0.8307], ["Si", 0.5288, 0.2309, 0.8535], ["Si", 0.2609, 0.6122, 0.8377], ["N", 0.1328, 0.2121, 0.9666], ["N", 0.8274, 0.0282, 0.7732], ["N", 0.2977, 0.0429, 0.6984], ["N", 0.298, 0.7834, 0.4769], ["N", 0.8492, 0.2904, 0.5715], ["Si", 0.6472, 0.9952, 0.7339], ["N", 0.9582, 0.7912, 0.6636], ["Si", 0.9841, 0.866, 0.7027], ["Si", 0.8783, 0.3931, 0.4706], ["N", 0.6276, 0.1584, 0.975], ["N", 0.495, 0.4868, 0.8193], ["N", 0.0817, 0.3359, 0.5966], ["N", 0.1348, 0.2219, 0.7043], ["Si", 0.5787, 0.3988, 0.5338], ["N", 0.6542, 0.7009, 0.4628], ["Si", 0.8048, 0.5318, 0.8341], ["N", 0.0261, 0.3836, 0.9124], ["Si", 0.8037, 0.1481, 0.7415], ["N", 0.0393, 0.456, 0.8222], ["Si", 0.621, 0.2987, 0.7406], ["Si", 0.0165, 0.9029, 0.5007], ["N", 0.6893, 0.8544, 0.7336], ["Si", 0.2043, 0.1204, 0.9337], ["N", 0.9085, 0.9043, 0.4611], ["Si", 0.39, 0.4085, 0.8423], ["Si", 0.1023, 0.4922, 0.5026], ["N", 0.3954, 0.0962, 0.7709], ["N", 0.5107, 0.7427, 0.69], ["N", 0.0111, 0.1323, 0.5564], ["Si", 0.2342, 0.7707, 0.9101], ["Si", 0.1946, 0.7054, 0.4971], ["N", 0.1101, 0.6141, 0.6752], ["Si", 0.6268, 0.127, 0.6781], ["N", 0.7244, 0.4864, 0.7947], ["Si", 0.7448, 0.4365, 0.8996], ["N", 0.0839, 0.2647, 0.8418], ["N", 0.987, 0.398, 0.6794], ["N", 0.6158, 0.0146, 0.7844], ["N", 0.5999, 0.708, 0.9629], ["N", 0.6039, 0.118, 0.6296], ["N", 0.7546, 0.4839, 0.7126], ["Si", 0.5645, 0.6518, 0.6546], ["Si", 0.3146, 0.3391, 0.5096], ["N", 0.7377, 0.9091, 0.9461], ["Si", 0.9108, 0.6003, 0.5542], ["N", 0.5948, 0.4997, 0.4978], ["Si", 0.1086, 0.1384, 0.5165], ["Si", 0.4046, 0.9531, 0.5903], ["Si", 0.0974, 0.4788, 0.6866], ["N", 0.2316, 0.2881, 0.7773], ["N", 0.602, 0.2652, 0.6919], ["N", 0.6282, 0.3657, 0.9217], ["N", 0.4553, 0.2919, 0.9567], ["Si", 0.7797, 0.6599, 0.6068], ["N", 0.5294, 0.0499, 0.7071], ["Si", 0.4052, 0.1149, 0.7209], ["N", 0.2053, 0.5399, 0.6028], ["N", 0.7151, 0.2343, 0.7658], ["Si", 0.7728, 0.3966, 0.5958], ["N", 0.3455, 0.3939, 0.4634], ["Si", 0.5753, 0.2256, 0.9356], ["Si", 0.6169, 0.8388, 0.9465], ["N", 0.9851, 0.6469, 0.9567], ["N", 0.707, 0.6291, 0.6489], ["N", 0.456, 0.8531, 0.7636], ["Si", 0.3958, 0.8341, 0.5096], ["N", 0.4227, 0.535, 0.9532], ["Si", 0.1555, 0.3703, 0.8136], ["Si", 0.3037, 0.5496, 0.564], ["N", 0.5596, 0.1437, 0.4697], ["Si", 0.1585, 0.0804, 0.6939], ["Si", 0.4823, 0.3414, 0.681], ["N", 0.1291, 0.0537, 0.8954], ["Si", 0.8816, 0.7847, 0.8395], ["N", 0.8071, 0.5073, 0.4593], ["N", 0.9141, 0.0086, 0.9011], ["N", 0.7852, 0.8461, 0.8092], ["N", 0.215, 0.4526, 0.7123], ["N", 0.2163, 0.2236, 0.5023], ["Si", 0.3056, 0.9614, 0.8431], ["Si", 0.4898, 0.4146, 0.9327], ["N", 0.0088, 0.6006, 0.8876], ["Si", 0.715, 0.5867, 0.4858], ["N", 0.2624, 0.4656, 0.8291], ["N", 0.1355, 0.7721, 0.6058], ["N", 0.1043, 0.8044, 0.5206], ["N", 0.9038, 0.9163, 0.5347], ["N", 0.7133, 0.8767, 0.5099], ["Si", 0.7753, 0.1954, 0.5397], ["Si", 0.407, 0.7733, 0.6534], ["N", 0.5086, 0.754, 0.53], ["N", 0.2149, 0.4522, 0.946], ["N", 0.6867, 0.5332, 0.8662], ["N", 0.1357, 0.6731, 0.8208], ["N", 0.2492, 0.0955, 0.8325], ["Si", 0.1511, 0.3283, 0.9323], ["N", 0.4066, 0.2674, 0.8301], ["N", 0.0771, 0.0298, 0.4857], ["N", 0.7717, 0.0718, 0.5723], ["Si", 0.3001, 0.0223, 0.6473], ["Si", 0.3697, 0.9143, 0.9286], ["N", 0.1353, 0.5998, 0.4704], ["N", 0.3279, 0.7887, 0.9519], ["N", 0.5479, 0.9248, 0.5842], ["Si", 0.9634, 0.5175, 0.9272], ["N", 0.3761, 0.2641, 0.7087], ["N", 0.9529, 0.8246, 0.7479], ["N", 0.0309, 0.5295, 0.5448], ["Si", 0.9911, 0.3664, 0.8622], ["Si", 0.6941, 0.4919, 0.6664], ["N", 0.259, 0.672, 0.5418], ["N", 0.7397, 0.0707, 0.7033], ["Si", 0.5055, 0.4359, 0.6078], ["N", 0.2241, 0.4427, 0.5334], ["Si", 0.6591, 0.5112, 0.7516], ["Si", 0.9105, 0.0211, 0.5699], ["N", 0.5392, 0.1348, 0.5612], ["N", 0.8856, 0.2487, 0.7148], ["N", 0.1638, 0.0552, 0.6421], ["Si", 0.0226, 0.0418, 0.6433], ["Si", 0.2033, 0.7976, 0.561], ["N", 0.3072, 0.03, 0.9503], ["N", 0.4946, 0.7146, 0.6166], ["N", 0.5157, 0.9147, 0.9199], ["Si", 0.6329, 0.0458, 0.5865], ["N", 0.4564, 0.3116, 0.6296], ["Si", 0.5594, 0.78, 0.5769], ["N", 0.2465, 0.8758, 0.8042], ["N", 0.5484, 0.4201, 0.7413], ["N", 0.9068, 0.7262, 0.5854], ["Si", 0.3284, 0.7841, 0.7747], ["N", 0.4315, 0.5061, 0.5744], ["Si", 0.5954, 0.8052, 0.4918], ["N", 0.8944, 0.6443, 0.8224], ["Si", 0.5552, 0.9998, 0.879], ["Si", 0.8279, 0.8776, 0.7616], ["Si", 0.7316, 0.9831, 0.8141], ["N", 0.2688, 0.6368, 0.8892], ["N", 0.5387, 0.1426, 0.8925], ["N", 0.6677, 0.2792, 0.5199], ["Si", 0.9926, 0.8091, 0.617], ["N", 0.0221, 0.409, 0.4719], ["N", 0.6358, 0.3059, 0.8424], ["Si", 0.9813, 0.2431, 0.5921], ["N", 0.9667, 0.9535, 0.6089], ["N", 0.3682, 0.6766, 0.8089], ["N", 0.2521, 0.7217, 0.7402], ["Si", 0.2365, 0.6347, 0.7041], ["N", 0.3039, 0.6747, 0.6609], ["N", 0.6305, 0.4113, 0.582], ["Si", 0.184, 0.6537, 0.6325], ["N", 0.2981, 0.8826, 0.8849], ["N", 0.6946, 0.976, 0.8649], ["N", 0.853, 0.4099, 0.8619], ["N", 0.5786, 0.6437, 0.7606], ["Si", 0.2427, 0.3121, 0.7261], ["N", 0.4536, 0.9791, 0.8397], ["N", 0.0278, 0.0054, 0.695], ["Si", 0.8029, 0.9261, 0.9015], ["Si", 0.0232, 0.5917, 0.8373], ["Si", 0.981, 0.7244, 0.9129], ["Si", 0.7977, 0.7898, 0.5421], ["Si", 0.4834, 0.1809, 0.6073], ["Si", 0.8132, 0.9742, 0.4963], ["Si", 0.5643, 0.7771, 0.7369], ["N", 0.7013, 0.7537, 0.5793], ["Si", 0.8447, 0.3778, 0.6936], ["N", 0.8109, 0.1169, 0.4971], ["Si", 0.3147, 0.5201, 0.9176], ["N", 0.2312, 0.238, 0.9029], ["N", 0.3562, 0.8939, 0.6349], ["N", 0.8239, 0.6596, 0.518], ["N", 0.5424, 0.4925, 0.6583], ["N", 0.8575, 0.7857, 0.89], ["Si", 0.3188, 0.1854, 0.8008], ["N", 0.453, 0.3135, 0.5266], ["N", 0.0927, 0.8191, 0.9125], ["Si", 0.034, 0.9462, 0.8892]]}, "structure_after_r2scan": {"lattice_angstrom": [[11.782, 0.0, 0.0], [0.0, 11.782, 0.0], [0.0, 0.0, 33.814]], "sites_fractional": [["Ga", 0.0024, 0.0086, 0.4327], ["In", 0.2561, 0.2516, 0.4318], ["Ga", 0.0498, 0.5169, 0.4266], ["In", 0.2971, 0.7779, 0.4167], ["Ga", 0.4999, 0.0135, 0.4432], ["In", 0.6936, 0.2142, 0.4558], ["Ga", 0.4807, 0.4443, 0.4549], ["In", 0.7828, 0.7685, 0.4298], ["As", 0.1375, 0.3776, 0.3838], ["As", 0.3812, 0.1115, 0.3923], ["As", 0.1149, 0.8761, 0.3894], ["As", 0.4237, 0.6189, 0.3931], ["As", 0.6069, 0.3567, 0.4], ["As", 0.8952, 0.1605, 0.3988], ["As", 0.6322, 0.8983, 0.3928], ["As", 0.8997, 0.6213, 0.3906], ["Ga", 0.0062, 0.2586, 0.3467], ["In", 0.2484, 0.0002, 0.346], ["Ga", 0.0014, 0.75, 0.3461], ["In", 0.2727, 0.5203, 0.3472], ["Ga", 0.4973, 0.247, 0.3504], ["In", 0.7654, 0.0202, 0.35], ["Ga", 0.5166, 0.7617, 0.3494], ["In", 0.7429, 0.4912, 0.3531], ["As", 0.1151, 0.125, 0.3049], ["As", 0.385, 0.375, 0.3049], ["As", 0.1151, 0.625, 0.3049], ["As", 0.385, 0.875, 0.3049], ["As", 0.6151, 0.125, 0.3049], ["As", 0.885, 0.375, 0.3049], ["As", 0.6151, 0.625, 0.3049], ["As", 0.885, 0.875, 0.3049], ["Ga", 0.0, 0.0, 0.2613], ["In", 0.25, 0.25, 0.2613], ["Ga", 0.0, 0.5, 0.2613], ["In", 0.25, 0.75, 0.2613], ["Ga", 0.5, 0.0, 0.2613], ["In", 0.75, 0.25, 0.2613], ["Ga", 0.5, 0.5, 0.2613], ["In", 0.75, 0.75, 0.2613], ["As", 0.1151, 0.375, 0.2178], ["As", 0.385, 0.125, 0.2178], ["As", 0.1151, 0.875, 0.2178], ["As", 0.385, 0.625, 0.2178], ["As", 0.6151, 0.375, 0.2178], ["As", 0.885, 0.125, 0.2178], ["As", 0.6151, 0.875, 0.2178], ["As", 0.885, 0.625, 0.2178], ["Ga", 0.0, 0.25, 0.1742], ["In", 0.25, 0.0, 0.1742], ["Ga", 0.0, 0.75, 0.1742], ["In", 0.25, 0.5, 0.1742], ["Ga", 0.5, 0.25, 0.1742], ["In", 0.75, 0.0, 0.1742], ["Ga", 0.5, 0.75, 0.1742], ["In", 0.75, 0.5, 0.1742], ["As", 0.1151, 0.125, 0.1307], ["As", 0.385, 0.375, 0.1307], ["As", 0.1151, 0.625, 0.1307], ["As", 0.385, 0.875, 0.1307], ["As", 0.6151, 0.125, 0.1307], ["As", 0.885, 0.375, 0.1307], ["As", 0.6151, 0.625, 0.1307], ["As", 0.885, 0.875, 0.1307], ["Ga", 0.9973, 0.9949, 0.0866], ["In", 0.2426, 0.2575, 0.0896], ["Ga", 0.9908, 0.5042, 0.0891], ["In", 0.2482, 0.7487, 0.0859], ["Ga", 0.5053, 0.9972, 0.0891], ["In", 0.7487, 0.2561, 0.0836], ["Ga", 0.5015, 0.5005, 0.0861], ["In", 0.734, 0.7665, 0.0859], ["As", 0.1032, 0.3784, 0.0453], ["As", 0.3865, 0.1294, 0.0516], ["As", 0.1004, 0.8596, 0.039], ["As", 0.3777, 0.6173, 0.0431], ["As", 0.6191, 0.3935, 0.0389], ["As", 0.8761, 0.1083, 0.0409], ["As", 0.5917, 0.8762, 0.0406], ["As", 0.8498, 0.6105, 0.0469], ["Ga", 0.0259, 0.2151, 0.0113], ["In", 0.2627, 0.9899, 0.0131], ["Ga", 0.9845, 0.6972, 0.0046], ["In", 0.2711, 0.4593, 0.002], ["Ga", 0.5132, 0.2347, 0.0075], ["In", 0.7162, 0.0119, 0.995], ["Ga", 0.4281, 0.6638, 0.9726], ["In", 0.7099, 0.5538, 0.9833], ["N", 0.9551, 0.1625, 0.6394], ["N", 0.4788, 0.8835, 0.4731], ["N", 0.362, 0.0836, 0.6106], ["N", 0.8103, 0.5214, 0.5855], ["Si", 0.9869, 0.231, 0.685], ["N", 0.7609, 0.3808, 0.6458], ["Si", 0.4577, 0.5774, 0.792], ["Si", 0.4622, 0.9592, 0.7926], ["Si", 0.1033, 0.7897, 0.8153], ["Si", 0.1102, 0.4359, 0.5765], ["N", 0.3874, 0.4116, 0.8906], ["N", 0.8025, 0.4749, 0.9369], ["N", 0.9949, 0.8447, 0.8392], ["Si", 0.5333, 0.2027, 0.5189], ["N", 0.3128, 0.8839, 0.5514], ["Si", 0.1418, 0.1419, 0.8669], ["Si", 0.6043, 0.4178, 0.8295], ["Si", 0.5098, 0.2041, 0.8536], ["Si", 0.2401, 0.5863, 0.8373], ["N", 0.1199, 0.196, 0.9686], ["N", 0.81, 0.0063, 0.7753], ["N", 0.2788, 0.0144, 0.6986], ["N", 0.2895, 0.7716, 0.4765], ["N", 0.8386, 0.2789, 0.5714], ["Si", 0.6291, 0.9716, 0.7365], ["N", 0.9511, 0.7661, 0.6607], ["Si", 0.9604, 0.844, 0.6999], ["Si", 0.8768, 0.3798, 0.4655], ["N", 0.619, 0.1462, 0.9764], ["N", 0.4703, 0.4584, 0.8164], ["N", 0.0709, 0.3228, 0.5982], ["N", 0.1144, 0.1915, 0.7065], ["Si", 0.5264, 0.4264, 0.5417], ["N", 0.6457, 0.6856, 0.4608], ["Si", 0.781, 0.5084, 0.832], ["N", 0.0061, 0.3625, 0.9129], ["Si", 0.7898, 0.127, 0.7429], ["N", 0.0185, 0.4308, 0.8224], ["Si", 0.6131, 0.2717, 0.7421], ["Si", 0.0096, 0.8901, 0.4999], ["N", 0.6707, 0.8311, 0.7366], ["Si", 0.1869, 0.1015, 0.9351], ["N", 0.9057, 0.8939, 0.4595], ["Si", 0.369, 0.3822, 0.8423], ["Si", 0.0929, 0.4791, 0.5025], ["N", 0.374, 0.0656, 0.7731], ["N", 0.5009, 0.7388, 0.688], ["N", 0.9998, 0.1198, 0.5566], ["Si", 0.2177, 0.7492, 0.9105], ["Si", 0.1878, 0.6931, 0.4964], ["N", 0.1049, 0.5933, 0.675], ["Si", 0.6114, 0.0975, 0.6802], ["N", 0.697, 0.4646, 0.7928], ["Si", 0.7241, 0.4182, 0.8989], ["N", 0.061, 0.2405, 0.843], ["N", 0.9744, 0.3806, 0.6817], ["N", 0.598, 0.9946, 0.7868], ["N", 0.5855, 0.6895, 0.9649], ["N", 0.5931, 0.101, 0.6317], ["N", 0.7396, 0.4716, 0.712], ["Si", 0.5658, 0.6549, 0.6522], ["Si", 0.3015, 0.326, 0.5091], ["N", 0.7226, 0.8896, 0.9474], ["Si", 0.8985, 0.5848, 0.5523], ["N", 0.5751, 0.4953, 0.5003], ["Si", 0.0998, 0.1268, 0.5174], ["Si", 0.3948, 0.9501, 0.5885], ["Si", 0.0905, 0.4569, 0.6886], ["N", 0.2102, 0.2595, 0.7791], ["N", 0.5888, 0.2322, 0.6951], ["N", 0.6111, 0.3464, 0.9217], ["N", 0.4417, 0.274, 0.9583], ["Si", 0.7731, 0.6545, 0.6048], ["N", 0.5118, 0.0212, 0.7087], ["Si", 0.3857, 0.0824, 0.723], ["N", 0.1993, 0.5247, 0.6026], ["N", 0.7075, 0.2163, 0.7694], ["Si", 0.7575, 0.386, 0.594], ["N", 0.3337, 0.3835, 0.4636], ["Si", 0.5614, 0.2072, 0.9364], ["Si", 0.6014, 0.8195, 0.9479], ["N", 0.9666, 0.6256, 0.9567], ["N", 0.7108, 0.6344, 0.6492], ["N", 0.4405, 0.8295, 0.7664], ["Si", 0.3871, 0.8254, 0.5084], ["N", 0.4067, 0.5153, 0.9529], ["Si", 0.1343, 0.3437, 0.8142], ["Si", 0.2929, 0.5371, 0.5633], ["N", 0.5321, 0.1379, 0.474], ["Si", 0.1396, 0.0531, 0.6937], ["Si", 0.4671, 0.3085, 0.691], ["N", 0.1095, 0.0328, 0.898], ["Si", 0.8628, 0.761, 0.84], ["N", 0.7865, 0.4804, 0.4614], ["N", 0.8963, 0.985, 0.9012], ["N", 0.7676, 0.824, 0.8103], ["N", 0.2005, 0.4155, 0.7137], ["N", 0.2056, 0.2125, 0.503], ["Si", 0.2879, 0.9412, 0.8457], ["Si", 0.4728, 0.3943, 0.9322], ["N", 0.9912, 0.5791, 0.8872], ["Si", 0.6996, 0.5728, 0.4864], ["N", 0.2404, 0.4392, 0.8303], ["N", 0.1266, 0.7577, 0.604], ["N", 0.0966, 0.7911, 0.5199], ["N", 0.8939, 0.9037, 0.5331], ["N", 0.7061, 0.8639, 0.5056], ["Si", 0.7693, 0.1837, 0.5379], ["Si", 0.4003, 0.768, 0.6509], ["N", 0.5017, 0.7474, 0.5281], ["N", 0.1977, 0.4348, 0.9459], ["N", 0.6635, 0.5107, 0.8645], ["N", 0.1156, 0.6474, 0.8206], ["N", 0.227, 0.0714, 0.8343], ["Si", 0.1332, 0.3108, 0.9327], ["N", 0.3851, 0.2401, 0.8318], ["N", 0.0716, 0.0172, 0.487], ["N", 0.761, 0.0611, 0.5705], ["Si", 0.2859, 0.0101, 0.6466], ["Si", 0.3499, 0.8936, 0.9315], ["N", 0.1275, 0.5863, 0.4709], ["N", 0.3098, 0.7641, 0.9521], ["N", 0.537, 0.9238, 0.5801], ["Si", 0.9442, 0.4969, 0.9265], ["N", 0.3577, 0.229, 0.7126], ["N", 0.9262, 0.8014, 0.7442], ["N", 0.0196, 0.5123, 0.5445], ["Si", 0.9691, 0.3436, 0.8626], ["Si", 0.6902, 0.494, 0.6646], ["N", 0.2538, 0.6606, 0.5415], ["N", 0.7232, 0.0454, 0.7065], ["Si", 0.5, 0.4296, 0.615], ["N", 0.2141, 0.4307, 0.5337], ["Si", 0.6372, 0.4906, 0.7484], ["Si", 0.8988, 0.0082, 0.5688], ["N", 0.5332, 0.1431, 0.565], ["N", 0.8657, 0.2301, 0.7139], ["N", 0.1489, 0.0381, 0.6415], ["Si", 0.0072, 0.026, 0.6419], ["Si", 0.1966, 0.7871, 0.5599], ["N", 0.2894, 0.0116, 0.9527], ["N", 0.4915, 0.7147, 0.6145], ["N", 0.4973, 0.8954, 0.9229], ["Si", 0.6224, 0.0426, 0.5863], ["N", 0.4503, 0.3066, 0.6372], ["Si", 0.5539, 0.7789, 0.5743], ["N", 0.2313, 0.8515, 0.8082], ["N", 0.5295, 0.3902, 0.7369], ["N", 0.8997, 0.7122, 0.582], ["Si", 0.311, 0.766, 0.7766], ["N", 0.4256, 0.493, 0.5751], ["Si", 0.5865, 0.7929, 0.4884], ["N", 0.8732, 0.6201, 0.8225], ["Si", 0.5379, 0.9789, 0.8817], ["Si", 0.8081, 0.8551, 0.7622], ["Si", 0.715, 0.9613, 0.8157], ["N", 0.2523, 0.6165, 0.8882], ["N", 0.5245, 0.1223, 0.8944], ["N", 0.6656, 0.2664, 0.5183], ["Si", 0.9836, 0.7934, 0.6144], ["N", 0.0163, 0.3944, 0.4705], ["N", 0.6128, 0.2838, 0.842], ["Si", 0.969, 0.231, 0.5928], ["N", 0.9516, 0.9372, 0.6078], ["N", 0.3446, 0.6483, 0.8066], ["N", 0.2258, 0.7204, 0.741], ["Si", 0.2181, 0.6489, 0.7013], ["N", 0.2906, 0.6765, 0.6595], ["N", 0.6126, 0.4006, 0.583], ["Si", 0.1735, 0.6397, 0.6311], ["N", 0.2794, 0.8652, 0.8876], ["N", 0.6766, 0.9531, 0.8665], ["N", 0.8319, 0.3901, 0.8618], ["N", 0.552, 0.6176, 0.7571], ["Si", 0.2215, 0.2795, 0.7276], ["N", 0.4362, 0.9599, 0.8425], ["N", 0.0085, 0.9815, 0.6928], ["Si", 0.7848, 0.903, 0.9019], ["Si", 0.0019, 0.5669, 0.8369], ["Si", 0.9632, 0.7022, 0.9127], ["Si", 0.7904, 0.7786, 0.5389], ["Si", 0.4747, 0.1757, 0.6114], ["Si", 0.8071, 0.9618, 0.4935], ["Si", 0.5448, 0.7572, 0.7369], ["N", 0.6955, 0.751, 0.5773], ["Si", 0.8289, 0.3623, 0.6924], ["N", 0.8062, 0.105, 0.4942], ["Si", 0.2979, 0.5004, 0.9168], ["N", 0.2101, 0.2178, 0.9035], ["N", 0.3478, 0.8869, 0.6322], ["N", 0.8126, 0.6445, 0.5155], ["N", 0.5431, 0.5072, 0.6565], ["N", 0.8387, 0.7624, 0.8906], ["Si", 0.2979, 0.1585, 0.8022], ["N", 0.4368, 0.3117, 0.5286], ["N", 0.0748, 0.7963, 0.913], ["Si", 0.0171, 0.9233, 0.8903]]}, "definitions": "The barrier for holes is the channel's valence edge less the insulator's, and that for electrons is the insulator's conduction edge less the channel's. By our own rule, the glass's valence edge passes over one filled level for every 20 anions, which in oxides usually puts it 0.2 to 0.7 eV under the highest, and with nitrogen can put it further. Its conduction edge passes over up to as many empty levels that are spread over fewer than ten atoms.", "notes_on_the_results": {"why_null": "Most of this design's stacks have no gap, so charge can cross their interfaces and pin the line-up. The mean barriers are left null, as are those of each stack with no gap."}, "run_times": ["r²SCAN and HSE06 on the channel's crystal in our DFT code (8 atoms): 279 s on 16 vCPUs (AMD EPYC).", "melt, quench and vibrations of the glass with PET-MAD, 6 runs (133 atoms): 1,193 to 2,616 s each on 4 vCPUs (AMD EPYC, Intel Xeon).", "r²SCAN relaxation of the glass in our DFT code, 4 runs (133 atoms): 79 to 290 s each on 16 vCPUs (AMD EPYC, Intel Xeon).", "levels of the glass in our DFT code, once with HSE06 and twice with dielectric-dependent PBE0, 4 runs (133 atoms): 159 to 554 s each on 16 vCPUs (AMD EPYC).", "r²SCAN relaxation of the glass in our DFT code, with no result, 2 runs: 426 to 489 s each on 16 vCPUs (AMD EPYC, Intel Xeon).", "melt and quench of the insulator on the channel with PET-MAD, 10 runs (285 atoms): 1,355 to 1,627 s each on 16 vCPUs (AMD EPYC).", "r²SCAN relaxation of the stack in our DFT code, 10 runs (285 atoms): 301 to 610 s each on 16 vCPUs (AMD EPYC, Intel Xeon)."]}